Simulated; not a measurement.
{"formula": "Ca4Ag", "space_group": "C2/c", "property": "Bader charges", "method": {"name": "r²SCAN, with Bader's analysis of the density", "program": "our DFT code", "known_error": "In our tests on over 100 crystals, our DFT code's and VASP's mean charges of an element differed by 0.01 e in the median, and by about 0.3 e at most, in perchlorates, where our DFT code's match a calculation with all the electrons."}, "notes": ["A Bader charge is not an oxidation state: in a salt it's usually smaller, and in an alloy it also counts how the atoms share the space.", "Our own script averages the atoms' charges, and gives any maximum of the density on a bond between two like atoms of a non-metal or metalloid to those atoms."], "caution": "Some of these results are doubtful; see the notes after them.", "values": {"mean_charges_e": null}, "structure": {"cell": {"a": 16.457, "b": 7.374, "c": 6.571, "beta": 112.85}, "sites": [["Ca", "8f", 0.0782, 0.178, 0.0768], ["Ca", "8f", 0.1719, 0.3463, 0.6691], ["Ag", "4e", 0, 0.5002, 0.25]], "relaxed_in": "r²SCAN", "starting_structure": "a calculated one from the Alexandria database"}, "ground_state": {"method": "r²SCAN", "program": "our DFT code", "energy_above_hull_meV_per_atom": 42, "magnetic_order": "ferromagnetic", "kind_of_order_is_decided_in_this_method": false}, "notes_on_the_results": {"notes": ["A run for this analysis departs from the ground state's: a moment differs by 0.27 μB. So one of the two isn't converged, or they are in different states. For that reason its figures, which follow, don't count as the crystal's values.", "Bader charges, in e, as each element's mean: Ag −2.63.", "The density has maxima away from the nuclei, whose 0.42 electrons per formula unit belong to no atom.", "Some are so faint that a small change of the density could remove them. Ca has +0.76 e with them and about +0.66 without, so its charge is not settled.", "The atoms' regions have mean volumes, in Å³, of: Ca 29.4 and Ag 58.1. They leave out 4% of the cell, where the density is under 0.001 electrons per bohr³ or belongs to no atom.", "The remaining notes are on the crystal's structure and ground state.", "The magnetic order is undecided, since the lowest states are too close to rank with confidence. DFT often gives a metal weak moments that the real one lacks, so this one's may not be real."]}, "run_times": {"this_property": ["Our DFT code, r²SCAN single point with Bader charges (10 atoms, 240 k-points, spin-polarised): 99 s on 16 vCPUs (AMD EPYC)."]}}